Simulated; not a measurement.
{"material": "amorphous Ge₂₂S₆₅Se₁₃", "nominal_atomic_percent": {"Ge": 22.0, "S": 65.0, "Se": 13.0}, "how_its_cells_were_made": "A learned potential (a NEP) cooled 6 melts of about 100 atoms (starting temperature 1200 K) at 0.7 K/ps, under 0.3 GPa, and another, PET-MAD, annealed them. VASP, in r²SCAN+rVV10 without spin, then relaxed each glass's atoms and volume at 0 K. The melts were cooled under a load, which was chosen to bring six trial glasses near their measured densities. So fast a quench leaves more disorder than a real glass has, and the composition may really crystallise or unmix.", "cell": "Number 3 of 6. One cell's values scatter about the glass's.", "atoms_in_the_cell": {"Ge": 22, "S": 65, "Se": 13}, "structure": {"method": "A learned potential's quench, last relaxed in r²SCAN+rVV10 by our DFT code.", "cubic_cell_side_angstrom": 14.188, "positions_angstrom": {"Ge": [[9.03, 0.58, 9.08], [11.95, 7.04, 8.91], [2.23, 9.12, 4.92], [8.65, 9.14, 0.62], [11.56, 13.61, 3.73], [0.52, 7.55, 11.98], [13.65, 11.05, 4.9], [8.13, 13.37, 4.2], [12.14, 6.29, 12.34], [5.61, 3.56, 13.7], [5.85, 7.31, 8.99], [12.44, 4.03, 7.2], [9.63, 1.85, 2.32], [6.61, 3.94, 2.3], [5.95, 2.38, 10.44], [6.72, 8.76, 12.28], [4.28, 9.4, 7.7], [8.6, 11.7, 12.27], [10.88, 6.82, 5.5], [12.44, 2.46, 0.32], [3.08, 1.71, 12.13], [0.46, 14.12, 14.07]], "S": [[10.29, 1.86, 0.2], [13.19, 0.13, 12.39], [9.8, 6.78, 2.43], [3.18, 10.93, 8.95], [14.02, 2.42, 6.92], [5.46, 9.15, 14.14], [0.5, 10.87, 6.88], [2.16, 3.28, 4.64], [9.81, 0.56, 11.17], [3.1, 13.41, 3.77], [10.16, 11.66, 8.22], [13.55, 13.26, 4.63], [8.39, 12.74, 8.35], [7.24, 1.87, 8.7], [12.46, 7.99, 4.48], [4.87, 0.65, 11.35], [10.06, 12.88, 5.24], [6.48, 9.26, 8.15], [13.56, 5.71, 8.13], [6.97, 10.68, 11.16], [10.5, 8.6, 1.73], [5.54, 11.39, 2.53], [4.71, 13.25, 2.54], [10.67, 1.31, 7.73], [2.42, 8.09, 13.0], [7.18, 5.54, 8.64], [5.34, 1.24, 5.06], [8.18, 13.94, 12.11], [3.86, 10.72, 10.89], [3.89, 14.11, 5.62], [7.68, 5.45, 6.66], [12.85, 8.32, 12.93], [13.9, 1.28, 1.51], [13.15, 2.2, 12.38], [5.82, 2.13, 1.23], [6.35, 4.05, 5.8], [11.32, 1.65, 3.75], [10.08, 10.22, 9.65], [3.04, 7.35, 3.88], [0.97, 8.86, 6.76], [1.65, 2.22, 10.46], [13.03, 8.93, 9.46], [10.91, 5.32, 13.93], [2.64, 0.21, 13.71], [5.6, 7.17, 11.22], [3.8, 7.25, 8.09], [3.04, 2.19, 8.92], [0.73, 8.25, 9.85], [5.51, 4.84, 4.1], [4.43, 3.64, 9.28], [10.75, 6.16, 10.59], [0.89, 10.11, 3.46], [0.74, 12.11, 0.75], [0.38, 2.24, 4.97], [8.35, 0.03, 2.16], [11.11, 3.1, 8.76], [10.25, 7.48, 7.52], [8.69, 3.71, 3.1], [7.16, 0.53, 5.71], [3.51, 3.75, 12.98], [14.14, 5.37, 11.98], [8.99, 7.16, 4.28], [8.71, 8.01, 12.89], [6.25, 5.38, 0.61], [7.1, 3.42, 12.02]], "Se": [[2.35, 10.25, 12.42], [6.65, 8.42, 1.68], [1.89, 4.3, 2.71], [7.19, 11.22, 4.07], [10.78, 11.1, 11.56], [8.41, 11.45, 0.39], [11.49, 4.58, 5.11], [11.52, 10.02, 4.76], [11.29, 12.77, 1.52], [12.92, 11.2, 1.21], [1.14, 6.47, 3.06], [4.18, 10.29, 5.52], [12.51, 4.68, 1.13]]}}, "density": {"method": "The volume that VASP's r²SCAN+rVV10 gave after the learned potential's quench.", "known_error": "It was about 4% under the measured density in 32 chalcogenide glasses and films.", "g_per_cm3": 2.74}, "thermal_conductivity": {"method": "Calculated by the harmonic theory of Allen and Feldman, in r²SCAN+rVV10 without spin, by our plane-wave PAW DFT code. That relaxed the cell's atoms again at its volume, to 0.003 eV/Å, and found its force constants by perturbation theory, at 300 eV and Γ. They were interpolated to 4×4×4 wavevectors, with the long-ranged forces of the Born charges. A mode's diffusivity sums its couplings to the others by the heat flux, and we gave that sum's delta function a Gaussian's standard deviation of 0.59 meV, which is four spacings of the lower half of the modes. The modes have Bose–Einstein statistics, and the structure is frozen at every temperature. Anharmonicity, the long free paths of sound waves, any electrons' heat and a film's interfaces are left out.", "known_error": "It usually reads low, and it failed its check on changes. For about 35 chalcogenide glasses and films at room temperature, it gave a median of about 0.75 of the measured value, and 0.6 to 1.15 for eight in ten. Most bulk selenides read about 0.7, as did Ge₂Sb₂Te₅, the best-measured film, while one laboratory's films and two Te-rich glasses mostly read high. It followed the changes among bulk Ge–Ga–Se glasses, but among like tellurides it did worse than assuming none. Other temperatures are unchecked, and many such glasses soften or crystallise below 600 K.", "at_300_k_w_per_m_k": 0.161, "along_x_y_and_z_at_300_k_w_per_m_k": [0.162, 0.157, 0.164], "by_temperature_w_per_m_k": {"100 K": 0.134, "150 K": 0.147, "200 K": 0.154, "250 K": 0.158, "300 K": 0.161, "400 K": 0.164, "500 K": 0.165, "600 K": 0.166}}, "dielectric_response": {"method": "Perturbation theory in r²SCAN+rVV10 by our DFT code, on one shifted k-point, with the ions' part from the harmonic modes at Γ. One soft mode can dominate that part in a cell.", "known_error": "These weren't checked against measurements, and defect levels in a quenched cell's gap can inflate them. In 99 chalcogenide cells the electronic constant was a median 6% above that of a method in VASP, and the static one 9%.", "electronic_dielectric_constant": 4.71, "static_dielectric_constant": 5.88, "mean_born_charges_e": {"Ge": 2.48, "S": -0.77, "Se": -0.34}}, "run_times": ["r²SCAN+rVV10 relaxation, perturbation theory with a field and Allen–Feldman sums in our DFT code (100 atoms): 682 s on 16 vCPUs (AMD EPYC)."]}